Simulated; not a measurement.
{"material": "amorphous Ge₃₀Si₁₁Te₅₁S₈", "family": "selector and phase-change alloys", "design": {"base": "Te", "second": "Si", "second_percent": 11, "third": "Ge", "third_percent": 30, "fourth": "S", "fourth_percent": 8}, "nominal_atomic_percent": {"Ge": 30.0, "S": 8.0, "Si": 11.0, "Te": 51.0}, "method": "One cell of this glass, which learned potentials quenched from the melt and DFT then relaxed. One cell's values scatter about the glass's. The melts were cooled under a load, which was chosen to bring six trial glasses near their measured densities. So fast a quench leaves more disorder than a real glass has, and the composition may really crystallise or unmix. VASP then calculated the cells in r²SCAN+rVV10 at one k-point, without spin. A cell counts as relaxed if no force is over 0.15 eV/Å. A learned potential proposes how the ions follow a strain or a field, and directions in which it slides are pinned. That can leave one cell's modulus a fifth too high. The moduli are Voigt's averages, an upper bound. Neighbours are counted within 0.4 Å of the sum of their covalent radii but not across four-membered rings, and their means are over the atoms. The mean bond length averages each kind of bond's median. The formation energy is from the elements' crystals and molecules, whose runs had their own cutoff and k-meshes, with no correction. The electrons' responses are plain r²SCAN's. The spectrum is of independent electrons on a finer mesh, with the empty bands raised by HSE06's shift. Tauc's line is fitted where α is 100,000 to 400,000 per cm. The index is at 1550 nm, from that spectrum alone. The index leaves out the defects' absorption, below the Tauc gap or under 0.25 eV in r²SCAN. A nearly gapless cell's index can be a fifth from the others'.", "check_against_measurements": {"summary": "Against measurements on chalcogenide films and glasses, this method's mean error, and its root-mean-square error in a change, were: density 3% low and 4% (32 cases, and 1 with no value); Young's modulus 14% low and 20% (32 cases); index 7% high and 11% (18 cases); dielectric constant κ 4% high and 24% (8 cases, and 2 with no value); Tauc gap 22% low and 29% (27 cases). Over amorphous materials of all sorts, they were 1% high and 2% for 50 bond lengths, and 1% high and 13% for 53 coordination numbers. Between like materials the Tauc gap did no better than predicting no change. There were too few cases to judge dielectric constant κ. No formation energy or thermal conductivity was compared.", "properties": {"density": {"bar": "met", "least_change_taken_as_resolved": "10%"}, "Young's modulus": {"bar": "missed, with an error in a change of 20%, against a bar of 13% and 44% for predicting no change", "least_change_taken_as_resolved": "22%"}, "refractive index": {"bar": "missed, with an error in a change of 11%, against a bar of 3.5% and 22% for predicting no change", "least_change_taken_as_resolved": "13%"}, "mean bond length": {"bar": "missed, with an error in a change of 2.7% among films, against a bar of 2% and 22% for predicting no change", "least_change_taken_as_resolved": "4%"}, "mean coordination number": {"bar": "missed, with an error in a change of 13% (15% among films), against a bar of 10% and 69% for predicting no change", "least_change_taken_as_resolved": "17%"}}, "failed": {"Tauc gap, between like materials": "an error in a change of 29%, against a bar of 9% and 24% for predicting no change"}}, "atoms_in_the_cell": {"Ge": 30, "S": 8, "Si": 11, "Te": 51}, "density_g_per_cm3": 4.768, "youngs_modulus_gpa": 24.766, "mean_coordination": 2.82, "mean_bond_length_angstrom": 2.559, "formation_energy_ev_per_atom": -0.025, "bulk_modulus_gpa": 18.44, "shear_modulus_gpa": 9.704, "failures": [], "structure_from_the_learned_potential": {"cubic_cell_side_angstrom": 14.662, "positions_angstrom": {"Ge": [[4.182, 6.174, 5.777], [2.996, 12.642, 4.817], [13.211, 0.09, 3.801], [13.857, 12.302, 4.729], [3.004, 1.41, 2.502], [5.349, 9.557, 4.044], [7.021, 1.629, 5.241], [1.061, 4.528, 9.153], [14.334, 8.755, 9.907], [3.6, 5.606, 1.977], [11.12, 5.673, 4.035], [1.28, 9.228, 13.807], [9.04, 12.145, 2.125], [9.666, 3.134, 1.119], [1.031, 3.027, 2.553], [8.427, 7.661, 10.817], [6.674, 0.461, 2.959], [1.367, 5.458, 13.537], [1.749, 0.494, 10.116], [12.385, 8.363, 6.718], [2.45, 11.785, 2.512], [3.103, 9.865, 0.711], [2.865, 9.544, 7.09], [1.628, 8.643, 11.402], [13.753, 2.883, 0.948], [9.25, 8.32, 14.652], [3.376, 2.125, 7.427], [10.688, 9.694, 3.806], [4.406, 14.007, 0.032], [10.201, 14.566, 11.568]], "S": [[7.337, 11.478, 11.141], [9.982, 5.231, 12.566], [7.082, 13.906, 13.289], [10.553, 10.01, 10.082], [6.887, 6.834, 12.228], [6.967, 0.516, 9.943], [3.1, 9.944, 10.294], [7.722, 2.567, 12.596]], "Si": [[10.658, 2.676, 6.109], [10.744, 8.265, 11.357], [8.403, 6.26, 13.614], [7.933, 0.596, 11.836], [9.684, 3.202, 13.311], [8.245, 12.114, 12.971], [6.827, 7.959, 7.567], [2.788, 11.725, 11.433], [8.419, 9.948, 10.114], [8.637, 0.535, 8.563], [0.51, 12.164, 11.826]], "Te": [[8.479, 6.356, 8.604], [1.203, 5.566, 3.081], [0.28, 14.624, 12.196], [5.815, 3.225, 6.971], [4.799, 7.819, 1.129], [13.663, 2.787, 9.046], [1.841, 14.043, 1.182], [11.354, 0.255, 5.646], [4.899, 11.466, 6.135], [12.641, 0.5, 1.192], [14.339, 3.527, 13.066], [12.374, 4.506, 6.081], [2.916, 2.811, 10.277], [1.103, 12.271, 6.564], [8.261, 11.068, 4.3], [11.473, 9.03, 13.656], [10.696, 12.572, 13.116], [5.349, 1.996, 1.285], [0.117, 0.475, 8.075], [10.485, 13.603, 9.213], [7.647, 10.333, 7.783], [4.487, 7.392, 8.347], [12.857, 7.751, 4.115], [14.53, 7.264, 14.622], [2.836, 8.291, 4.647], [5.514, 12.827, 2.228], [3.795, 13.536, 10.038], [3.717, 0.523, 4.889], [8.831, 3.459, 4.547], [14.467, 11.347, 14.081], [9.077, 0.162, 1.94], [11.525, 11.425, 1.957], [9.247, 7.717, 2.459], [2.024, 4.314, 6.606], [4.921, 4.324, 3.817], [7.651, 10.54, 0.237], [0.068, 1.989, 4.717], [12.594, 6.86, 10.432], [13.82, 11.339, 9.843], [11.875, 4.771, 1.508], [9.696, 2.809, 8.449], [7.733, 14.15, 6.496], [3.346, 4.109, 14.531], [6.805, 7.433, 5.133], [11.974, 11.069, 6.135], [11.586, 1.978, 12.152], [4.305, 11.37, 13.507], [7.651, 4.974, 0.958], [0.129, 10.589, 3.001], [0.308, 7.97, 7.525], [2.807, 6.39, 11.566]]}}, "structure_relaxed_by_dft": {"cubic_cell_side_angstrom": 14.77, "positions_angstrom": {"Ge": [[4.474, 5.941, 6.148], [3.179, 12.775, 5.019], [13.31, 14.711, 3.854], [14.011, 12.42, 4.831], [3.027, 1.405, 2.581], [5.067, 9.477, 4.104], [7.068, 1.763, 5.122], [1.8, 4.545, 9.184], [14.266, 9.196, 10.006], [3.223, 5.754, 2.323], [11.009, 5.723, 4.328], [0.954, 9.446, 14.216], [9.133, 12.224, 1.725], [9.667, 3.303, 0.73], [0.919, 2.921, 2.79], [8.485, 7.702, 10.617], [6.796, 0.841, 2.706], [0.873, 5.676, 14.131], [2.038, 0.51, 10.319], [12.388, 8.849, 6.993], [2.548, 11.766, 2.761], [2.954, 10.07, 0.775], [3.224, 9.776, 7.381], [1.152, 8.79, 11.803], [13.692, 2.792, 1.267], [9.384, 8.174, 14.452], [3.711, 1.917, 7.601], [10.523, 9.495, 3.241], [4.476, 14.083, 0.036], [10.309, 14.429, 11.472]], "S": [[7.332, 11.529, 10.993], [10.094, 5.091, 12.423], [7.163, 13.892, 13.245], [10.599, 10.219, 10.352], [6.972, 6.75, 12.028], [7.069, 0.33, 9.837], [2.938, 9.762, 10.812], [7.871, 2.4, 12.425]], "Si": [[10.729, 2.674, 5.987], [10.778, 8.273, 11.269], [8.482, 6.159, 13.393], [8.051, 0.385, 11.733], [9.812, 3.053, 13.093], [8.228, 12.039, 12.869], [7.09, 8.185, 7.411], [2.758, 11.708, 11.656], [8.509, 10.037, 10.008], [8.732, 0.418, 8.45], [0.563, 12.417, 12.05]], "Te": [[8.616, 6.391, 8.391], [0.846, 5.455, 3.47], [0.776, 0.102, 12.56], [6.0, 3.279, 6.993], [4.451, 7.985, 1.388], [14.262, 3.268, 9.688], [1.971, 13.988, 1.334], [11.186, 0.226, 5.35], [5.145, 11.509, 6.179], [12.862, 0.321, 1.245], [14.112, 3.625, 13.585], [12.516, 4.445, 6.117], [3.457, 2.725, 10.416], [1.138, 12.703, 6.632], [8.56, 10.994, 4.048], [11.734, 8.598, 13.571], [10.68, 12.499, 13.146], [5.162, 2.115, 1.107], [0.11, 0.841, 8.56], [10.585, 13.571, 9.063], [8.249, 10.43, 7.56], [5.023, 8.166, 8.78], [12.531, 8.054, 4.337], [14.719, 7.574, 0.936], [2.907, 8.139, 5.152], [5.938, 13.144, 2.193], [3.743, 13.289, 9.954], [3.994, 0.516, 4.874], [8.858, 3.681, 4.572], [14.384, 11.66, 14.258], [9.219, 0.912, 1.677], [11.648, 11.162, 1.675], [9.225, 7.473, 2.15], [2.247, 3.953, 6.605], [4.844, 4.486, 3.848], [7.732, 10.33, 14.726], [0.191, 1.628, 4.91], [12.585, 7.138, 9.982], [13.946, 11.862, 9.986], [11.789, 4.712, 1.732], [9.842, 2.681, 8.373], [7.698, 14.29, 6.335], [3.01, 4.382, 0.112], [6.855, 7.559, 5.016], [12.077, 11.468, 6.259], [11.742, 1.707, 12.176], [4.332, 11.431, 13.701], [7.502, 4.831, 0.538], [0.261, 10.585, 3.28], [0.321, 8.506, 7.638], [1.652, 6.277, 11.715]]}}, "run_times": ["melt and quench on a learned NEP in LAMMPS, and an anneal on PET-MAD-S 1.6, 6 runs (100 atoms): 842 to 1,146 s each on 4 vCPUs (AMD EPYC, Intel Xeon).", "r²SCAN+rVV10 relaxation in VASP, 6 runs (100 atoms): 516 to 2,302 s each on 16 vCPUs (AMD EPYC, Intel Xeon).", "r²SCAN response to a field in VASP, 4 runs (100 atoms): 3,343 to 5,955 s each on 16 vCPUs (AMD EPYC).", "r²SCAN+rVV10 force constants in VASP, 4 runs (100 atoms): 552 to 932 s each on 16 vCPUs (AMD EPYC, Intel Xeon).", "r²SCAN+rVV10 elastic constants in VASP, 6 runs (100 atoms): 986 to 2,489 s each on 16 vCPUs (AMD EPYC, Intel Xeon).", "HSE06 levels in VASP, 4 runs (100 atoms): 157 to 200 s each on 16 vCPUs (AMD EPYC, Intel Xeon).", "r²SCAN optical spectrum in VASP, 4 runs (100 atoms): 597 to 982 s each on 16 vCPUs (AMD EPYC, Intel Xeon)."]}